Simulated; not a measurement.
{"formula": "Pb2(CO3)Cl2", "space_group": "P4/mbm", "property": "spin–orbit splittings at the band edges", "method": {"name": "r²SCAN with spin–orbit coupling", "program": "dft", "known_error": "In our tests on 11 semiconductors with no atom heavier than tellurium, r²SCAN's split-off energies were typically 5% under the measured ones (in Carrier and Wei, arXiv:cond-mat/0403409), while its gaps are usually too narrow, and its spin splittings have had only one test against measurement (Sakano et al., arXiv:1205.3005)."}, "notes": ["The bands, and so the gap, were made self-consistent with spin–orbit coupling, with no atom moved.", "The crystal has an inversion, which with time reversal keeps every level twofold, so no band's spins are split.", "The remaining notes are on the crystal's structure and ground state.", "The gap in r²SCAN is typically 20 to 30% too narrow, by our tests.", "With spin–orbit coupling a gap in r²SCAN is usually too narrow, so it needn't be nearer the real one than the gap without."], "structure": {"cell": {"a": 8.156, "c": 8.936}, "sites": [["Pb", "8k", 0.1656, 0.6656, 0.2587], ["C", "4g", 0.3222, 0.8222, 0], ["O", "4g", 0.2093, 0.7093, 0], ["O", "8k", 0.3725, 0.8725, 0.1276], ["Cl", "4e", 0, 0, 0.2412], ["Cl", "4h", 0.3516, 0.8516, 0.5]], "relaxed_in": "r²SCAN", "starting_structure": "a measured one from the Crystallography Open Database"}, "values": {"r²SCAN_gap_without_the_coupling_eV": 3.76, "r²SCAN_gap_with_the_coupling_eV": 3.24, "valence_top_at": "Γ", "conduction_bottom_at": "Γ", "valence_spin_splitting_meV": 0, "valence_spin_splitting_coefficient_α_eV_Å": 0, "conduction_spin_splitting_meV": 0, "conduction_spin_splitting_coefficient_α_eV_Å": 0}, "ground_state": {"method": "r²SCAN", "program": "dft", "energy_above_hull_meV_per_atom": 0, "magnetic_order": "none"}, "notes_on_the_results": {"notes": ["Without the coupling, neither edge is a threefold level that lies clear of the other bands, so no split-off energy is given."]}, "run_times": {"this_property": ["r²SCAN+SOC single point with band energies (32 atoms, 3×3×3 k-mesh, with a search for the band edges over many further k-points): 34 s on 16 vCPUs (AMD EPYC)."]}}